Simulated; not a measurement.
{"step": "a step that breaks O99–H292 and F291–H292 and forms O100–H292, Si175–F291, O189–Hf278 and Si228–F291, which the search gave in place of Si–O + HF → Si–F + H–O", "site": "one of the stack's own Si–O bonds", "place": "1.0 Å into the amorphous SiO₂ from interface 1, the upper (110) face of Si under SiO₂", "stack": "HfO₂/SiO₂ on Si(110)", "model": "The clean cell has 290 atoms and is 10.9 × 11.5 Å in the plane. It repeats 15 Å of Si, 5 Å of amorphous SiO₂, 10 Å of amorphous HfO₂ and 5 Å of amorphous SiO₂, with no vacuum. The cell is a periodic stack of 15 Å of Si(110), at its own r²SCAN lattice in the plane, and 10 Å of amorphous HfO₂, of about 8.9 g/cm³, with 5 Å of amorphous SiO₂ between them on each side. The channel's two faces have 20 Si–O and 4 Si–H bonds. The film has just enough oxygen to close every shell. The learned potentials NEP89 and PET-MAD melted the film and cooled it over about 160 ps, with restraints that kept the faces' chosen bonds, the layers and a small dipole, and kept it from crystallising. It was chosen from several such quenches for a clean gap and a weak field in the channel, in r²SCAN. r²SCAN made and undid 24 defects in it, to let it settle, and relaxed its atoms and its period. A real interface has many local structures, and this is only one model.", "method": "Plane-wave PAW DFT in our DFT code, with waves that fade out about a cutoff of 510 eV and end at 561, the one k-point (¼, ¼, ¼) and 0.01 eV of Gaussian smearing. A model of springs sketched routes for this step, with its possible partners and the sides from which they meet. PET-MAD and another learned potential followed those, and proposed 6 routes. The meta-GGA r²SCAN took a single point at each one's top, and relaxed the ends of each, with all atoms free in a fixed lattice. It ran a climbing-image nudged elastic band of five inner images on 2 of them, and the one with about the lowest top is given, with a preference for the named bonds and for low ends. The screened hybrid HSE06 then relaxed that route's ends and band again. The values in the double range-separated hybrid HISS are single points on HSE06's structures. The values in r²SCAN+rVV10 and the GGA RPBE are single points on r²SCAN's structures. The periodic images of each stage's fitted dipole are removed by this study's own model of layered dielectrics. Every functional's start, top and end were solved with a search for lower electronic states. This is one step at one site of one model, and another mechanism can be lower. The energies have no vibrations, tunnelling or temperature.", "known_errors": "Against 10 measured activation energies of H₂'s reaction with dangling bonds and of the H's loss, with zero-point terms, HSE06 was 0.35 eV off on average (16% of their size). That missed our marks, but beat predicting no change between like cases. The others' mean misses were: HISS 0.36 eV (17%), r²SCAN 0.39 eV (18%). At the Si and Ge of a channel, its barriers counted from H₂ in the gas were on average 0.33 eV too low (21%), and its energies to free an H atom 0.48 eV too high (18%). Some of the measured barriers count from H₂ dissolved in the oxide, which could move that first error by 0.1 eV (6%) either way. Those are all in Si, SiGe, SiC or SiO₂, and no other material's, passivant's or step's energy was checked. In 162 cases drawn at random, a wider search from another seed found a top over 0.1 eV lower in r²SCAN for 11, by up to 1.05 eV (65% of its barrier). In 124 cases, VASP's r²SCAN barrier on the same structures differed by 0.01 eV on average (0.9%).", "notes": ["The path was begun for the named step, so a more direct one between these ends can be much lower.", "In HSE06 and r²SCAN the step between the relaxed ends differs from its name, as O99–H292 also breaks, O100–Si175 is bonded at both ends and Si228–F291 also forms.", "In HSE06 the program warned that an end may lie above its minimum, which would make the barrier from it too low."], "conventions": "The reaction energy is the end's less the start's. Each is this route's own local minimum, with the reactants or the products side by side, and their lowest form can lie well under it. Atoms keep their numbers in the clean stack, but for added ones and the site's own H, which follow those, and z runs across the layers. Each near atom is given in one periodic image, so a bond may cross the cell's edge. An IAO charge is an atom's charge in our DFT code's intrinsic atomic orbitals.", "bonds_in_HSE06": {"broken": ["O99–H292", "F291–H292"], "formed": ["O100–H292", "Si175–F291", "O189–Hf278", "Si228–F291"]}, "barrier_eV": {"HSE06": 0.91, "HISS": 0.98, "r²SCAN": 0.9, "r²SCAN+rVV10": 0.88, "RPBE": 0.87}, "reverse_barrier_eV": {"HSE06": 0.42, "HISS": 0.45, "r²SCAN": 0.44, "r²SCAN+rVV10": 0.44, "RPBE": 0.4}, "reaction_energy_eV": {"HSE06": 0.48, "HISS": 0.53, "r²SCAN": 0.46, "r²SCAN+rVV10": 0.44, "RPBE": 0.48}, "eV over the neutral site alone and HF in the gas": {"start": {"HSE06": 0.09, "HISS": 0.02, "r²SCAN": -0.12, "r²SCAN+rVV10": -0.29, "RPBE": 0.5}, "top": {"HSE06": 1.0, "HISS": 0.99, "r²SCAN": 0.78, "r²SCAN+rVV10": 0.59, "RPBE": 1.37}, "end": {"HSE06": 0.57, "HISS": 0.54, "r²SCAN": 0.34, "r²SCAN+rVV10": 0.15, "RPBE": 0.98}}, "agreement_of_the_functionals": {"spread_of_the_barrier": "0.11 eV, or 12% of HSE06's barrier", "all_give_the_reaction_energy_one_sign": true}, "paths": {"HSE06": {"distance_along_it_angstrom": [0.0, 0.86, 1.85, 2.8, 3.59, 4.43, 5.02], "uncorrected_energy_eV": [0.0, 0.04, 0.56, 0.94, 0.67, 0.51, 0.53], "lengths_angstrom": {"O99–H292": [1.29, 1.31, 2.01, 2.64, 2.56, 2.32, 2.3], "O100–Si175": [1.61, 1.61, 1.62, 1.67, 1.72, 1.77, 1.77], "O100–H292": [2.63, 2.65, 1.89, 1.14, 0.98, 0.97, 0.97], "Si175–F291": [2.42, 2.46, 2.65, 2.49, 2.02, 1.75, 1.74], "O189–Hf278": [2.93, 2.73, 2.64, 2.5, 2.37, 2.4, 2.47], "Si228–F291": [2.36, 2.32, 2.3, 1.91, 1.8, 1.99, 2.01], "F291–H292": [1.02, 1.02, 0.94, 1.22, 1.8, 2.0, 2.01]}}, "r²SCAN": {"distance_along_it_angstrom": [0.0, 0.71, 1.6, 2.28, 2.86, 3.43, 4.02], "uncorrected_energy_eV": [0.0, 0.12, 0.59, 0.92, 0.74, 0.55, 0.5], "lengths_angstrom": {"O99–H292": [1.27, 1.41, 2.21, 2.57, 2.53, 2.41, 2.24], "O100–Si175": [1.61, 1.61, 1.63, 1.67, 1.71, 1.75, 1.77], "O100–H292": [2.61, 2.41, 1.7, 1.14, 0.98, 0.98, 0.98], "Si175–F291": [2.42, 2.54, 2.62, 2.48, 2.21, 1.82, 1.74], "O189–Hf278": [2.92, 2.77, 2.72, 2.59, 2.49, 2.44, 2.48], "Si228–F291": [2.34, 2.32, 2.28, 1.93, 1.77, 1.91, 2.02], "F291–H292": [1.04, 0.99, 0.95, 1.25, 1.74, 1.93, 2.01]}}}, "hydrogen's_vibrations_in_r²SCAN": {"moving_atoms_with_all_others_held": ["H292"], "harmonic_modes_per_cm": {"start": [950, 1241, 1920], "top": [452, 1046, 1789], "end": [612, 1139, 3447]}, "note": "The top's unstable mode needs atoms that are held here, so it isn't among these, and the top's zero-point term keeps a mode too many.", "zero_point_energy_to_add_eV": {"barrier": {"H": -0.051, "D": -0.036}, "reverse_barrier": {"H": -0.118, "D": -0.084}, "reaction_energy": {"H": 0.067, "D": 0.048}}}, "rates": {"about": "Estimates as (kT/h) exp(−barrier/kT), with any zero-point term above, and with no entropy or tunnelling. They are for atoms that already lie as at that end, so the supply of a reactant isn't in them. A barrier under 0.15 eV has none, nor has a path with no top between its ends, or an end that is held or that lies over a dip. The isotope ratio is from the harmonic partition functions of the modes above. An error of 0.1 eV is a factor of 18 at 125 °C, and of 6 at 400 °C.", "forward at 125 °C": {"log10_per_second": {"HSE06": 2.0, "HISS": 1.2, "r²SCAN": 2.2, "r²SCAN+rVV10": 2.4, "RPBE": 2.6}, "spread_in_decades": 1.4, "rate_over_that_with_D_for_every_moving_H": 1.4}, "forward at 400 °C": {"log10_per_second": {"HSE06": 6.7, "HISS": 6.2, "r²SCAN": 6.8, "r²SCAN+rVV10": 6.9, "RPBE": 7.0}, "spread_in_decades": 0.8, "rate_over_that_with_D_for_every_moving_H": 1.1}, "reverse at 125 °C": {"log10_per_second": {"HSE06": 9.1, "HISS": 8.7, "r²SCAN": 8.8, "r²SCAN+rVV10": 8.8, "RPBE": 9.3}, "spread_in_decades": 0.6, "rate_over_that_with_D_for_every_moving_H": 2.6}, "reverse at 400 °C": {"log10_per_second": {"HSE06": 10.9, "HISS": 10.7, "r²SCAN": 10.7, "r²SCAN+rVV10": 10.7, "RPBE": 11.0}, "spread_in_decades": 0.3, "rate_over_that_with_D_for_every_moving_H": 1.7}}, "electrons_in_HSE06": {"gap of Si, eV": 1.13, "start": {"iao_charges": {"F291": -0.52, "H292": 0.43, "O100": -0.9, "Si175": 1.8}}, "top": {"iao_charges": {"F291": -0.5, "H292": 0.42, "O100": -0.79, "Si175": 1.81}}, "end": {"iao_charges": {"F291": -0.53, "H292": 0.42, "O100": -0.72, "Si175": 1.8}}}, "ends_in_HSE06": {"start": [{"atom": "F291", "bonds_angstrom": {"H292": 1.025}}, {"atom": "H292", "bonds_angstrom": {"F291": 1.025, "O99": 1.29}, "bond_angles_degrees": [171.8]}, {"atom": "O100", "bonds_angstrom": {"Si175": 1.607, "Si88": 1.666}, "bond_angles_degrees": [127.9]}, {"atom": "Si175", "bonds_angstrom": {"O189": 1.605, "O100": 1.607, "O167": 1.611, "O209": 1.624}, "bond_angles_degrees": [99.6, 104.7, 105.8, 108.1, 116.7, 120.6]}], "end": [{"atom": "F291", "bonds_angstrom": {"Si175": 1.745, "Si228": 2.007}, "bond_angles_degrees": [92.2]}, {"atom": "H292", "bonds_angstrom": {"O100": 0.973}}, {"atom": "O100", "bonds_angstrom": {"H292": 0.973, "Si175": 1.767, "Si88": 1.805}, "bond_angles_degrees": [109.7, 114.3, 130.3]}, {"atom": "Si175", "bonds_angstrom": {"O167": 1.609, "O189": 1.656, "O209": 1.66, "F291": 1.745, "O100": 1.767}}]}, "near_atoms_in_HSE06_angstrom": {"start": {"H292": [1.41, 0.86, 0.18], "O100": [-0.14, -1.02, -0.81], "F291": [0.69, 0.64, 0.88], "Si175": [0.09, -1.69, 0.63], "O189": [-0.71, -1.17, 1.92], "O99": [2.36, 1.28, -0.59], "Si88": [-1.32, -1.38, -1.93], "Si228": [-0.6, 0.18, 2.8], "O97": [-0.9, 2.66, -0.12], "O167": [1.62, -1.87, 1.1], "O164": [-1.51, 1.33, 2.13], "Si85": [-1.62, 2.39, -1.59], "Si93": [-2.88, 0.32, -1.6], "O209": [-0.52, -3.17, 0.34], "Si254": [-1.23, 2.76, 1.45], "O286": [0.84, 0.61, 3.41], "Si87": [2.83, 0.8, -2.17], "Si136": [3.19, 2.55, 0.18], "Si73": [0.02, -1.4, -3.85], "Si76": [1.26, 0.59, -3.82], "O163": [3.08, 2.34, 1.74], "O196": [-0.06, 3.52, 2.27], "Si212": [2.35, -3.31, 1.16], "Si125": [-0.12, -4.66, 0.78], "Hf278": [-2.81, -1.99, 3.79], "O272": [1.35, -4.57, 1.44]}, "top, those over 0.1 Å from the start": {"H292": [0.0, 0.0, 0.0], "O100": [-0.27, -0.98, -0.52], "F291": [0.36, 0.54, 1.04], "Si175": [-0.02, -1.91, 0.84], "O189": [-0.8, -1.31, 2.11], "O99": [2.27, 1.19, -0.62], "Si228": [-0.52, 0.24, 2.71], "O97": [-1.01, 2.61, -0.09], "O167": [1.5, -2.01, 1.28], "O164": [-1.61, 1.32, 2.19], "O209": [-0.58, -3.31, 0.34], "Si254": [-1.35, 2.75, 1.48], "Si136": [3.07, 2.42, 0.14], "O196": [-0.17, 3.51, 2.27], "Si125": [-0.12, -4.81, 0.76], "Hf278": [-2.62, -1.91, 3.72], "O272": [1.38, -4.7, 1.35]}, "end, those over 0.1 Å from the start": {"H292": [0.21, -0.06, -0.9], "F291": [0.38, 0.19, 1.08], "Si175": [0.11, -1.51, 0.86], "O189": [-0.79, -1.35, 2.24], "O99": [2.14, 1.17, -0.67], "Si88": [-1.41, -1.41, -2.0], "O97": [-0.94, 2.56, -0.1], "O167": [1.64, -1.85, 1.25], "O209": [-0.49, -2.96, 0.32], "Si87": [2.74, 0.76, -2.19], "Si136": [2.96, 2.38, 0.14], "O163": [2.9, 2.21, 1.71], "Si125": [-0.19, -4.49, 0.77], "Hf278": [-2.67, -1.92, 3.74], "O272": [1.27, -4.52, 1.46]}}, "other_routes_in_r²SCAN": ["Its top lies 0.00 eV over the given one's, and in it O99–H292 also breaks, O100–Si175 doesn't change as named and Si228–F291 also forms."], "run_times": ["r²SCAN relaxation in our DFT code (290 atoms): 198 s on 16 vCPUs (AMD EPYC).", "r²SCAN single point with a search for lower states in our DFT code (290 atoms): 184 s on 32 vCPUs (AMD EPYC).", "sketches of the reaction's routes from a model of springs: 5 s on 2 vCPUs (Intel Xeon).", "searches for saddles and their ends with a learned potential, and not DFT (292 atoms): 27 s on one shared H100.", "r²SCAN single point in our DFT code, 6 runs (292 atoms): 95 to 212 s each on 16 vCPUs (AMD EPYC, AMD EPYC 9755, Intel Xeon, Intel Xeon 6975P-C).", "r²SCAN relaxation of a reaction's end in our DFT code, 12 runs (292 atoms): 203 to 1,551 s each on 16 vCPUs (AMD EPYC, Intel Xeon, Intel Xeon 6975P-C).", "search of the reaction's routes with the learned potential PET-MAD (292 atoms): 914 s on 16 vCPUs (AMD EPYC).", "r²SCAN elastic band in our DFT code, 2 runs (292 atoms): 873 to 2,203 s each on 32 vCPUs (AMD EPYC, Intel Xeon).", "r²SCAN single point with a search for lower states in our DFT code, 3 runs (292 atoms): 20 to 22 s each on one H100.", "HSE06 relaxation in our DFT code (290 atoms): 464 s on 32 vCPUs (AMD EPYC).", "HSE06 single point with a search for lower states in our DFT code (290 atoms): 86 s on one H200.", "HSE06 relaxation of a reaction's end in our DFT code, 2 runs (292 atoms): 23 s each on one H100.", "HSE06 elastic band in our DFT code (292 atoms): 212 s on one H100.", "HSE06 single point with a search for lower states in our DFT code, 3 runs (292 atoms): 71 to 72 s each on one H100.", "HISS single point with a search for lower states in our DFT code, 3 runs (292 atoms): 93 s each on one H100.", "HISS single point with a search for lower states in our DFT code (290 atoms): 100 s on one H200.", "RPBE single point with a search for lower states in our DFT code, 3 runs (292 atoms): 13 to 14 s each on one H100.", "RPBE single point with a search for lower states in our DFT code (290 atoms): 107 s on 32 vCPUs (AMD EPYC).", "r²SCAN+rVV10 single point with a search for lower states in our DFT code, 3 runs (292 atoms): 15 to 16 s each on one H100.", "r²SCAN+rVV10 single point with a search for lower states in our DFT code (290 atoms): 116 s on 32 vCPUs (AMD EPYC).", "r²SCAN displacements of hydrogen in our DFT code, 3 runs (292 atoms): 459 to 573 s each on 16 vCPUs (Intel Xeon 6975P-C)."]}